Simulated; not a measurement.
{"capacitor": "A film of tetragonal (P4mm) PbZr₀.₅Ti₀.₅O₃ (001), 16 cation planes thick, ending in (Zr,Ti)O₂ below and PbO above, at the polar bulk's lattice, between Au(001) electrodes", "model": "It's a periodic stack at 0 K, which starts as one domain with abrupt, coherent interfaces, though the search may move their outermost anions. One slab of the electrode joins the film's top to the next image's bottom, which shorts the capacitor. The cell's area is 31.8 Å², each plane has 2 of the film's cations, and the electrodes are strained onto it. The alloy is one ordered arrangement, with the same composition in every layer, so its gap can differ from a random alloy's. All but three planes at each face of the film move sideways as one, so in its middle the octahedra can't tilt, nor the film polarise in its plane. Each electrode is centred on the fourfold axis of a simple perovskite's cell, and the stack is held to whatever symmetry it has.", "method": "Plane-wave PAW DFT in VASP 6.6.1 at 520 eV, with 6 irreducible k-points, Gaussian smearing of 0.15 eV and no spin. For each face the learned potential PET-MAD proposed structures, from the registries that keep a simple perovskite's fourfold axis, at one orientation of the electrode. Where it found several low ones, they were ranked by three DFT steps each, in a film of 9 cation planes whose middle was held as in the bulk. The whole stack's atoms and its third cell vector were then relaxed in r²SCAN+rVV10, with PET-MAD proposing the steps. Every other method is a single point on that structure. A barrier is the distance from the Fermi level to the film's band edge, extrapolated to its outermost cations along the straight line of the electrostatic potential at its middle's atoms, whose slope is the field. In a polar (001) fluorite that line is fitted with a tail from each face, which falls to 31% a plane, so its field is the one that the middle would have without the faces' distortions. r²SCAN+rVV10's edges are those of a crystal that repeats the film's middle, on a Γ-centred mesh and without spin–orbit coupling. Each other method's edges are those, moved by its difference from r²SCAN+rVV10 in the bulk. r²SCAN+rVV10, PBEsol, LDA and RPBE, whose gaps are too small, are each self-consistent in the whole stack, as is TASK, whose gap is wider. The values with HSE06's edges keep r²SCAN+rVV10's potential and Fermi level in the stack. HSE06's shift of the bulk's edges is calculated with the PAW file Pb_d, and everything else with Pb_d_GW. The polarisation is the Berry phase of the crystal that repeats the middle, and the displacement field adds the electrons' response to the film's field, by PBEsol's optical permittivity. A layer's offset is null where it lacks a fifth or more of the bulk's anions. A contact is a pair within 1.2 times the sum of its covalent radii, and isn't a bond where anions lie between two metals.", "known_errors": "These ideal interfaces miss our marks against measured ones, which are rough, oxidised and full of defects. Our 52 barriers with HSE06's edges are a mean of 0.6 eV (28%) off, counting three that we couldn't calculate as wholly wrong, and their changes between electrodes 0.47 eV (94%), with 71% of signs right. In GaN the Fermi level always came out too near the valence band, by up to 1.2 eV. In our own tests, HSE06 in the whole stack differed from its edges alone by a mean of 0.15 eV, and by up to 0.7 (25%). An electrode twice as thick moved two stacks' barriers by up to 0.07 eV (3%), and Quantum ESPRESSO matched VASP's PBEsol barriers to a mean of 0.01 eV (under 1%). The barriers' changes on switching also miss our mark. Eight are a mean of 0.7 eV (130%) from measured ones, which is worse than guessing no change. SrRuO₃'s screening length on BaTiO₃ is 2.1 and 3.4 times two measured ones. An electrode twice as thick moved two stacks' changes by 0.05 eV (14 and 10%). The four built-in voltages that we checked against measurements were a mean of 1.3 V (about 190%) off, and two had the wrong sign. These energies have no measured values to be checked against. Faces of nearly the same energy can have very different barriers, and the search can miss a lower one. Between HfO₂, Hf₀.₅Zr₀.₅O₂ and ZrO₂ on one electrode, beyond the usual shift between those films, 30% of the barriers differed by over 0.25 eV (14% of their mean), and the worst by 2.5 eV, which can reverse the change on switching. So such a difference may come from the face that was found, and not from the film or electrode.", "numerical_checks": {"polarised_upwards": "The relaxation took 20 DFT points, and left a largest force of 0.014 eV/Å. A single point with spin ended with no moment over 0.05 µB. A finer k-mesh moves PBEsol's barriers by up to 0.147 eV (6.1% of its gap), and the voltage across the film from -0.984 to -0.913 V (by 7%).", "polarised_downwards": "The relaxation took 18 DFT points, and left a largest force of 0.013 eV/Å. A single point with spin ended with no moment over 0.05 µB. A finer k-mesh moves PBEsol's barriers by up to 0.160 eV (6.7% of its gap), and the voltage across the film from 1.527 to 1.551 V (by 2%)."}, "doubts": ["Some of these results are doubtful; see the notes after them."], "the_film's_bulk": {"lattice": "stress-free", "atoms_in_its_cell": 10, "that_cell's_r²SCAN+rVV10_edges_A": [5.64, 5.64, 4.257], "angles_deg": [90.0, 90.0, 90.0], "gaps_eV": {"r²SCAN+rVV10": 2.8, "PBEsol": 2.39, "LDA": 2.34, "RPBE": 2.49, "TASK": 3.41, "HSE06": 3.51}, "the_polar_phase's_r²SCAN+rVV10_polarisation_across_the_film_uC_per_cm2": 84.5, "its_PBEsol_optical_permittivity": 6.25}, "the_electrodes": {"crystal": "fcc Au", "face": "Au(001)", "r²SCAN+rVV10_bulk_a_b_c_A": [4.112, 4.112, 4.112], "principal_strains_to_fit_the_film_percent": [-3.0, -3.0], "atomic_planes": 5, "atoms_in_its_first_plane": {"Au": 4}}, "on_switching": {"about": "Each electrode starts from one registry in both polarities, but this stack has no rotation axis to hold it, so its faces can slide and distort as they relax. The effective screening length is ε₀ times the barrier's change over the displacement field's, and is negative where that bonding outweighs the imperfect screening.", "the_bottom_electrode": {"electron_barrier_with_the_polarisation_pointing_away_less_towards_it_eV": {"r²SCAN+rVV10": 1.26, "PBEsol": 1.18, "LDA": 1.18, "RPBE": 1.21, "TASK": 1.45, "the_methods_agree_in_sign": "yes", "PBEsol_on_a_finer_k-mesh": 1.19}, "r²SCAN+rVV10_effective_screening_length_A": 0.079}, "the_top_electrode": {"electron_barrier_with_the_polarisation_pointing_away_less_towards_it_eV": {"r²SCAN+rVV10": 1.46, "PBEsol": 1.33, "LDA": 1.34, "RPBE": 1.39, "TASK": 1.74, "the_methods_agree_in_sign": "yes", "PBEsol_on_a_finer_k-mesh": 1.27}, "r²SCAN+rVV10_effective_screening_length_A": 0.092}, "built-in_voltage_as_the_top's_electron_barrier_less_the_bottom's_interpolated_to_no_displacement_field_V": {"r²SCAN+rVV10": 0.32, "PBEsol": 0.33, "LDA": 0.33, "RPBE": 0.32, "TASK": 0.36, "the_methods_agree_in_sign": "yes"}, "mean_of_the_two_electron_barriers_upwards_less_downwards_eV": {"r²SCAN+rVV10": -0.1, "PBEsol": -0.08, "LDA": -0.08, "RPBE": -0.09, "TASK": -0.14, "the_methods_agree_in_sign": "yes"}, "energy_polarised_upwards_less_downwards_J_per_m2": {"r²SCAN+rVV10": -0.64, "PBEsol": -0.6, "LDA": -0.47, "RPBE": -1.03, "the_methods_agree_in_sign": "yes", "PBEsol_on_a_finer_k-mesh": -0.61}, "r²SCAN+rVV10_voltage_on_the_top_electrode_that_would_make_both_equally_stable_to_first_order_V": 0.46}, "polarised_upwards": {"outcome": "It stays polar, with 89% of the bulk's polarisation across its middle.", "between_the_outermost_cation_planes_A": 31.79, "barriers_at_the_bottom_and_top_eV": {"HSE06's edges on r²SCAN+rVV10's line-up": {"for_electrons": [2.32, 1.22], "for_holes": [1.21, 2.31]}, "r²SCAN+rVV10": {"for_electrons": [2.01, 0.91], "for_holes": [0.81, 1.91]}, "PBEsol": {"for_electrons": [1.72, 0.74], "for_holes": [0.69, 1.67]}, "LDA": {"for_electrons": [1.67, 0.68], "for_holes": [0.69, 1.67]}, "RPBE": {"for_electrons": [1.78, 0.74], "for_holes": [0.73, 1.77]}, "TASK": {"for_electrons": [2.35, 1.04], "for_holes": [1.08, 2.38]}, "PBEsol_on_a_finer_k-mesh": {"for_electrons": [1.58, 0.66], "for_holes": [0.83, 1.75]}}, "upward_field_in_the_film_MV_per_cm": {"r²SCAN+rVV10": -3.5, "PBEsol": -3.1, "LDA": -3.1, "RPBE": -3.3, "TASK": -4.1}, "r²SCAN+rVV10_in_the_middle": {"upward_polarisation_of_its_structure_at_no_field_uC_per_cm2": 75.6, "upward_displacement_field_uC_per_cm2": 73.6, "strain_across_the_film_percent": -0.9}, "r²SCAN+rVV10_cation_planes_from_the_bottom": {"height_A": [0.0, 2.22, 4.16, 6.46, 8.38, 10.68, 12.59, 14.9, 16.81, 19.12, 21.03, 23.33, 25.24, 27.53, 29.43, 31.79], "cations'_offset_above_their_layer's_anions_A": [0.31, 0.37, 0.32, 0.42, 0.32, 0.42, 0.32, 0.42, 0.32, 0.42, 0.32, 0.42, 0.32, 0.4, 0.32, 0.51], "that_offset_in_the_bulk_A": [0.36, 0.48, 0.36, 0.48, 0.36, 0.48, 0.36, 0.48, 0.36, 0.48, 0.36, 0.48, 0.36, 0.48, 0.36, 0.48], "states_at_the_Fermi_level_per_eV_and_cation": [0.0098, 0.0029, 0.0006, 5.3e-05, 2.2e-05, 1.2e-06, 1.3e-06, 7.4e-08, 6.4e-07, 4.4e-07, 1e-05, 2.2e-05, 0.00036, 0.0014, 0.009, 0.056], "cations'_mean_Bader_charge_e": [2.41, 1.41, 2.47, 1.4, 2.47, 1.4, 2.47, 1.4, 2.47, 1.4, 2.47, 1.4, 2.47, 1.4, 2.47, 1.15]}, "r²SCAN+rVV10_interfaces": {"bottom": {"outermost_cations_to_the_electrode's_first_plane_A": 2.54, "that_plane's_buckling_A": 0.03, "outermost_non-metals'_heights_beyond_those_cations_A": {"O": [0.3, 0.3, 0.3, 0.33]}, "contacts_from_the_film_to_the_electrode": [{"pair": "O–Au", "per_nm2": 12.6, "shortest_and_mean_A": [2.23, 2.24]}, {"pair": "Zr–Au", "per_nm2": 12.6, "shortest_and_mean_A": [3.16, 3.19]}, {"pair": "Ti–Au", "per_nm2": 12.6, "shortest_and_mean_A": [3.24, 3.27]}], "Bader_charge_of_the_electrode's_nearer_half_e_per_nm2": 1.51, "outermost_non-metals'_mean_Bader_charges_e": {"O": -1.18}, "search": "Of 8 structures relaxed on PET-MAD, no other was distinct and low enough to try in DFT."}, "top": {"outermost_cations_to_the_electrode's_first_plane_A": 2.66, "that_plane's_buckling_A": 0.13, "outermost_non-metals'_heights_beyond_those_cations_A": {"O": [-0.59, -0.43]}, "contacts_from_the_film_to_the_electrode": [{"pair": "Pb–Au", "per_nm2": 6.3, "shortest_and_mean_A": [2.77, 2.77]}], "Bader_charge_of_the_electrode's_nearer_half_e_per_nm2": -1.84, "outermost_non-metals'_mean_Bader_charges_e": {"O": -1.21}, "search": "PET-MAD relaxed 8 structures, and DFT tried 2. In J/m² over the chosen one, as the mean of both polarities, they had 0.00, 0.13 in r²SCAN+rVV10, roughly, and 0.00, 0.09 on PET-MAD."}}, "r²SCAN+rVV10_structure": {"formula": "Ti8O48Zr8Pb16Au20", "cell_A": [[5.64, 0.0, 0.0], [0.0, 5.64, 0.0], [-1.41, -1.41, 45.546]], "only_these_atoms_are_printed": "those from 0.7 Å inside the outermost cations' planes to 3.7 Å outside", "atoms_x_y_z_A": "Au 4.18 1.36 -2.56; Au 4.24 4.17 -2.54; Au 1.42 4.24 -2.54; Au 1.35 1.42 -2.54; O 4.27 1.45 -0.33; O 1.35 4.17 -0.30; O 1.34 1.45 -0.30; O 4.27 4.16 -0.30; Zr 2.82 5.64 -0.05; Ti 5.64 2.82 0.05; O 5.46 2.64 31.21; O 3.30 0.48 31.37; Pb 5.60 0.28 31.79; Pb 3.10 2.78 31.79; Au 5.38 2.56 34.36; Au 2.58 5.40 34.45; Au 2.55 2.57 34.50; Au 5.39 5.37 34.50"}}, "polarised_downwards": {"outcome": "It stays polar, with 83% of the bulk's polarisation across its middle.", "between_the_outermost_cation_planes_A": 31.18, "barriers_at_the_bottom_and_top_eV": {"HSE06's edges on r²SCAN+rVV10's line-up": {"for_electrons": [1.06, 2.67], "for_holes": [2.48, 0.87]}, "r²SCAN+rVV10": {"for_electrons": [0.75, 2.37], "for_holes": [2.08, 0.46]}, "PBEsol": {"for_electrons": [0.55, 2.07], "for_holes": [1.87, 0.34]}, "LDA": {"for_electrons": [0.49, 2.02], "for_holes": [1.87, 0.34]}, "RPBE": {"for_electrons": [0.57, 2.13], "for_holes": [1.94, 0.38]}, "TASK": {"for_electrons": [0.9, 2.78], "for_holes": [2.53, 0.65]}, "PBEsol_on_a_finer_k-mesh": {"for_electrons": [0.39, 1.94], "for_holes": [2.03, 0.48]}}, "upward_field_in_the_film_MV_per_cm": {"r²SCAN+rVV10": 5.2, "PBEsol": 4.9, "LDA": 4.9, "RPBE": 5.0, "TASK": 6.0}, "r²SCAN+rVV10_in_the_middle": {"upward_polarisation_of_its_structure_at_no_field_uC_per_cm2": -69.9, "upward_displacement_field_uC_per_cm2": -67.0, "strain_across_the_film_percent": -1.4}, "r²SCAN+rVV10_cation_planes_from_the_bottom": {"height_A": [0.0, 1.9, 4.12, 6.03, 8.3, 10.22, 12.5, 14.41, 16.69, 18.61, 20.89, 22.81, 25.09, 27.0, 29.28, 31.18], "cations'_offset_above_their_layer's_anions_A": [-0.37, -0.32, -0.3, -0.37, -0.29, -0.38, -0.29, -0.38, -0.29, -0.38, -0.29, -0.38, -0.29, -0.38, -0.26, -0.4], "that_offset_in_the_bulk_A": [-0.36, -0.48, -0.36, -0.48, -0.36, -0.48, -0.36, -0.48, -0.36, -0.48, -0.36, -0.48, -0.36, -0.48, -0.36, -0.48], "states_at_the_Fermi_level_per_eV_and_cation": [0.12, 0.011, 0.0052, 0.00013, 0.00019, 3e-06, 9.8e-06, 3.2e-07, 2.1e-06, 3.4e-06, 2.8e-05, 3.9e-05, 0.00047, 0.001, 0.0077, 0.029], "cations'_mean_Bader_charge_e": [2.38, 1.41, 2.47, 1.4, 2.47, 1.4, 2.47, 1.4, 2.47, 1.4, 2.47, 1.41, 2.47, 1.41, 2.46, 1.41]}, "r²SCAN+rVV10_interfaces": {"bottom": {"outermost_cations_to_the_electrode's_first_plane_A": 2.42, "that_plane's_buckling_A": 0.02, "outermost_non-metals'_heights_beyond_those_cations_A": {"O": [-0.38, -0.37, -0.37, -0.36]}, "contacts_from_the_film_to_the_electrode": [{"pair": "Zr–Au", "per_nm2": 12.6, "shortest_and_mean_A": [3.05, 3.1]}, {"pair": "Ti–Au", "per_nm2": 12.6, "shortest_and_mean_A": [3.11, 3.17]}], "Bader_charge_of_the_electrode's_nearer_half_e_per_nm2": -2.29, "outermost_non-metals'_mean_Bader_charges_e": {"O": -1.24}, "search": "Of 8 structures relaxed on PET-MAD, no other was distinct and low enough to try in DFT."}, "top": {"outermost_cations_to_the_electrode's_first_plane_A": 2.66, "that_plane's_buckling_A": 0.28, "outermost_non-metals'_heights_beyond_those_cations_A": {"O": [0.35, 0.46]}, "contacts_from_the_film_to_the_electrode": [{"pair": "O–Au", "per_nm2": 6.3, "shortest_and_mean_A": [2.13, 2.16]}, {"pair": "Pb–Au", "per_nm2": 6.3, "shortest_and_mean_A": [2.81, 2.81]}], "Bader_charge_of_the_electrode's_nearer_half_e_per_nm2": 0.86, "outermost_non-metals'_mean_Bader_charges_e": {"O": -1.14}, "search": "PET-MAD relaxed 8 structures, and DFT tried 2. In J/m² over the chosen one, as the mean of both polarities, they had 0.00, 0.13 in r²SCAN+rVV10, roughly, and 0.00, 0.09 on PET-MAD."}}, "r²SCAN+rVV10_structure": {"formula": "O48Pb16Ti8Zr8Au20", "cell_A": [[5.64, 0.0, 0.0], [0.0, 5.64, 0.0], [-1.41, -1.41, 44.81]], "only_these_atoms_are_printed": "those from 0.7 Å inside the outermost cations' planes to 3.7 Å outside", "atoms_x_y_z_A": "Au 1.46 4.28 -2.43; Au 4.30 4.29 -2.42; Au 1.47 1.48 -2.42; Au 4.31 1.49 -2.41; Zr 2.82 0.00 -0.06; Ti 0.00 2.82 0.06; O 1.35 4.17 0.36; O 4.28 4.17 0.37; O 1.35 1.46 0.37; O 4.28 1.46 0.38; Pb 0.10 5.42 31.18; Pb 2.60 2.92 31.18; O 2.56 5.38 31.53; O 0.30 3.12 31.65; Au 2.77 5.59 33.69; Au 0.05 2.87 33.74; Au 2.90 2.76 33.97; Au 5.58 0.08 33.97"}}, "notes_on_the_results": {"doubts": ["With the film polarised upwards, a finer k-mesh moves PBEsol's barriers by up to 0.147 eV (6.1% of its gap), and the voltage across the film from -0.984 to -0.913 V (by 7%).", "With the film polarised downwards, a finer k-mesh moves PBEsol's barriers by up to 0.160 eV (6.7% of its gap), and the voltage across the film from 1.527 to 1.551 V (by 2%)."]}, "run_times": ["r²SCAN+rVV10 relaxation of the film's bulk crystal in VASP (10 atoms): 1,257 s on 32 vCPUs (AMD EPYC).", "r²SCAN+rVV10, PBEsol, LDA, RPBE, TASK band edges of the film's bulk crystal in VASP (10 atoms): 85 s on 32 vCPUs (Intel Xeon).", "r²SCAN+rVV10, HSE06 band edges of the film's bulk crystal in VASP (10 atoms): 693 s on 32 vCPUs (Intel Xeon).", "r²SCAN+rVV10 Berry phases and PBEsol optical permittivity of the film's bulk crystal in VASP (10 atoms): 936 s on 32 vCPUs (AMD EPYC).", "r²SCAN+rVV10 relaxation of an electrode's bulk crystal in VASP (4 atoms): 206 s on 16 vCPUs (AMD EPYC).", "search for an interface's structure with the learned potential PET-MAD, 4 runs (54 to 56 atoms): 35 to 44 s each on 8 vCPUs (AMD EPYC).", "first relaxation of a capacitor with the learned potential PET-MAD, 4 runs (64 to 100 atoms): 12 to 27 s each on 8 vCPUs (AMD EPYC, Intel Xeon).", "r²SCAN+rVV10 relaxation of a capacitor in VASP, with steps from PET-MAD, 8 runs (64 to 100 atoms): 1,468 to 11,612 s each on 32 vCPUs (AMD EPYC, Intel Xeon).", "r²SCAN+rVV10 single point of a capacitor in VASP, with Bader charges by critic2, 2 runs (100 atoms): 1,779 to 1,837 s each on 32 vCPUs (Intel Xeon).", "PBEsol, LDA, RPBE single points of a capacitor in VASP, 2 runs (100 atoms): 1,701 to 2,899 s each on 32 vCPUs (AMD EPYC).", "PBEsol single point of a capacitor in VASP, 2 runs (100 atoms): 1,415 to 3,607 s each on 32 vCPUs (AMD EPYC, Intel Xeon).", "r²SCAN+rVV10 single point of a capacitor with spin in VASP, 2 runs (100 atoms): 4,517 to 5,326 s each on 32 vCPUs (AMD EPYC, Intel Xeon).", "TASK single point of a capacitor in VASP, 2 runs (100 atoms): 1,657 to 1,752 s each on 32 vCPUs (AMD EPYC).", "r²SCAN+rVV10 band edges and Berry phase of a crystal that repeats the film's middle in VASP, 2 runs (10 atoms): 94 to 96 s each on 32 vCPUs (AMD EPYC, Intel Xeon)."]}